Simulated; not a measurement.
{"formula": "TlAsF6", "space_group": "R-3", "property": "large polarons", "method": {"name": "r²SCAN, by Fröhlich's model and Feynman's solution of it, from the band masses, the Born charges and the vibrations at Γ", "program": "dft", "known_error": "In our tests on six simple semiconductors and halides, the electrons' coupling lay within 20% of the value that follows from measurements in five (listed by Devreese, arXiv:cond-mat/0004497) and was half of it in CuCl (whose measured phonon we took from memory), and holes, edges of d or f bands and compounds of Pb, Bi or Po weren't tested."}, "notes": ["Spin–orbit coupling is left out. Where an edge is made of the levels of Tl or As, other than s levels, it can change that carrier's mass severalfold, and the other values change with the mass.", "Masses are in electron masses, at the polar phonons' energy from each band edge, and α is the Fröhlich coupling. The model leaves out short-range forces, which can trap a carrier whatever its α.", "Here k is in the reciprocal vectors of the cell that is given.", "The remaining notes are on the crystal's structure and ground state.", "Without spin–orbit coupling, the gap in r²SCAN of a halide of Tl or Pb is typically about 10% too narrow.", "With spin–orbit coupling a gap in r²SCAN is usually too narrow, so it needn't be nearer the real one than the gap without."], "caution": "Some of these results are doubtful; see the notes after them.", "structure": {"cell": {"a": 7.471, "c": 7.524}, "sites": [["Tl", "3a", 0, 0, 0], ["As", "3b", 0, 0, 0.5], ["F", "18f", 0.0585, 0.2118, 0.635]], "relaxed_in": "r²SCAN", "starting_structure": "a calculated one from the Materials Project"}, "values": {"electron_frohlich_coupling": 8.35, "electron_polaron_binding_meV": null, "electron_polaron_mass_m_e": null, "hole_frohlich_coupling": 18.1, "hole_polaron_binding_meV": null, "hole_polaron_mass_m_e": null, "mean_longitudinal_polar_phonon_meV": 21}, "ground_state": {"method": "r²SCAN", "program": "dft", "energy_above_hull_meV_per_atom": 0, "magnetic_order": "none"}, "notes_on_the_results": {"notes": ["ε∞ is 2.37 and ε₀ is 9.02, and 1/ε∞ − 1/ε₀, as a mean over directions, is 0.311. The longitudinal polar modes that screen most lie between 10 and 89 meV. One mean stands for them only roughly.", "Electrons, at the zone-boundary point k = (0.5, 0, 0.5): the conductivity mass is 0.88, and α uses ⟨√m⟩² = 0.91. Summed over the polar modes, α is 8.35, and with a mean phonon of 21 meV the length √(ħ/2mω) is 14.1 Å. The polaron is bound by 218 meV, and its mass is 47. The polaron's binding and mass count as no value, since so strongly coupled a carrier may well trap itself and hop, which a large polaron's model doesn't describe.", "Holes, at a point near k = (0.72, −0.5, 0.49): the conductivity mass is 3.4, and α uses ⟨√m⟩² = 4.2. Summed over the polar modes, α is 18.09, and with a mean phonon of 21 meV the length √(ħ/2mω) is 6.6 Å. The polaron is bound by 786 meV, and its mass is 20000. With the band's anisotropy, the coupling is taken to add to the polaron's mass as α = 23.96 would in a round band. By direction and band, the masses run from about 1.9 to 21 or more, so one mass stands for them only roughly. The polaron's binding and mass count as no value, since so strongly coupled a carrier may well trap itself and hop, which a large polaron's model doesn't describe."]}, "run_times": {"this_property": ["r²SCAN DFPT Γ-point phonons, permittivity and Born charges with their ground state (8 atoms, 81 k-points, further k-points of its own for the field's response): 16 s on 16 vCPUs (AMD EPYC).", "r²SCAN single point with band energies, 2 runs (8 atoms, 81 k-points): 6 s (bands at 1 k-point) and 12 s (bands at 189 k-points) on 4 vCPUs (AMD EPYC).", "r²SCAN single point with band energies (8 atoms, 81 k-points, bands at 393 k-points): 7 s on 16 vCPUs (AMD EPYC).", "Together these used 7.3 vCPU-minutes."]}}